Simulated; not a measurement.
{"formula": "Sr2Ir3AuSb4", "space_group": "P-4m2", "property": "relaxed structure and formation energy", "method": {"name": "r²SCAN", "program": "our DFT code", "known_error": "On compounds other than oxides and halides in our tests, it missed measured formation enthalpies by 0.06 eV per atom and volumes by 1.6% on average. Its competing phases and elements may have used any of our builds. Put on one zero, their energies agreed within 0.13 meV per atom in nine of ten, but about one magnetic run in fifty ended in another state."}, "notes": ["A learned potential took the relaxation's first steps, and DFT finished it. No distortion of lower symmetry was looked for, except any that an order of spins or orbitals brings, so the crystal may be unstable against one.", "The values with spin–orbit coupling rest on a further run, with no atom moved. All the others leave it out. In our tests on six compounds, our DFT code and VASP differed by 0.01 eV per atom on average in the coupling's effect on the formation energy.", "The hull is built from a list of measured and predicted phases of these elements, in the same method. Most of those were relaxed by a learned potential and then loosely by DFT, which in a few left the potential's cell as it was.", "In our tests the cohesive energies of 22 transition metals missed by 0.4 eV per atom on average, and a compound carries its elements' errors in proportion.", "The states at the Fermi level are averaged over about 0.1 eV.", "A label such as Ir1 counts that element's sites, in the structure's order.", "The formation energy is relative to fcc Sr (ferromagnetic in r²SCAN, unlike the real metal; the moments lower that metal by about 8 meV per Sr atom), fcc Ir, fcc Au and rhombohedral Sb.", "Our list of phases has no other structure of this formula, so none was compared."], "values": {"formation_energy_eV_per_atom": -0.567, "energy_above_hull_meV_per_atom": 107, "cohesive_energy_eV_per_atom": 4.42, "band_gap_eV": 0.0, "states_at_fermi_level_per_eV_per_atom": 0.45, "unenhanced_sommerfeld_coefficient_mJ_per_K2_per_mol_of_atoms": 1.06, "density_g_per_cm3": 10.4, "volume_Å3_per_atom": 22.93, "magnetic_order": "none", "formation_energy_with_spin_orbit_eV_per_atom": -0.556, "band_gap_with_spin_orbit_eV": 0.0, "states_at_fermi_level_with_spin_orbit_per_eV_per_atom": 0.45, "dimensions_of_bonding": 3, "is_polar": false, "nearest_neighbours_Å": {"Ir–Sb": 2.61, "Au–Sb": 2.73, "Sr–Ir": 3.51}, "neighbours": {"Sr": "7 Ir (2 at 3.51, 4 at 3.60 and 1 at 3.81 Å), 2 Au at 3.51 Å and 8 Sb (4 at 3.51 and 4 at 3.53 Å) [1 more Sb at 4.00 Å]", "Ir1": "4 Sb at 2.73 Å, 4 Au at 3.32 Å and 4 Sr at 3.51 Å", "Ir2": "5 Sb (1 at 2.61 and 4 at 2.64 Å) and 5 Sr (4 at 3.60 and 1 at 3.81 Å)", "Au": "4 Sb at 2.73 Å, 4 Ir at 3.32 Å and 4 Sr at 3.51 Å", "Sb1 and Sb2": "4 Ir at 2.64 Å, 4 Sb at 3.32 Å and 4 Sr at 3.51 Å", "Sb3": "3 Ir (1 at 2.61 and 2 at 2.73 Å), 2 Au at 2.73 Å and 4 Sr at 3.53 Å [1 more Sr at 4.00 Å]"}, "lowest_mixture_of_other_formulas": [{"formula": "IrSb2", "space_group": "P2_1/c", "share_of_atoms": 0.33, "formation_energy_eV_per_atom": -0.434, "structure_is_from": "the Materials Project"}, {"formula": "SrAuSb", "space_group": "P6_3/mmc", "share_of_atoms": 0.3, "formation_energy_eV_per_atom": -1.019}, {"formula": "Ir", "share_of_atoms": 0.19}, {"formula": "Sr5Sb4", "space_group": "Cmce", "share_of_atoms": 0.18, "formation_energy_eV_per_atom": -1.251, "structure_is_by_analogy": true}], "energy_above_that_mixture_meV_per_atom": 107}, "structure": {"cell": {"a": 4.691, "c": 10.424}, "sites": [["Sr", "2g", 0, 0.5, 0.25], ["Ir", "1a", 0, 0, 0], ["Ir", "2g", 0, 0.5, 0.6159], ["Au", "1b", 0.5, 0.5, 0], ["Sb", "1c", 0.5, 0.5, 0.5], ["Sb", "1d", 0, 0, 0.5], ["Sb", "2g", 0, 0.5, 0.8661]], "relaxed_in": "r²SCAN", "before_relaxation": {"source": "a calculated one from the Alexandria database", "space_group": "P-4m2", "cell": {"a": 4.711, "c": 10.546}, "sites": [["Sr", "2g", 0, 0.5, 0.248], ["Ir", "1a", 0, 0, 0], ["Ir", "2g", 0, 0.5, 0.6167], ["Au", "1b", 0.5, 0.5, 0], ["Sb", "1c", 0.5, 0.5, 0.5], ["Sb", "1d", 0, 0, 0.5], ["Sb", "2g", 0, 0.5, 0.8649]]}}, "notes_on_the_results": {"notes": ["No lower state came from starting with parallel or opposed spins."]}, "run_times": {"relaxation_and_ground_state": ["The learned potential PET-MAD, first guess at the structure, which DFT may not use (10 atoms): 14 s on 4 vCPUs (AMD EPYC).", "Our DFT code, r²SCAN single point, 6 runs (10 atoms): from 10 s (144 k-points, light settings) to 29 s (144 k-points, spin-polarised, light settings) on 4 vCPUs (Intel Xeon), summing to 2.1 min.", "Our DFT code, r²SCAN single point, 3 runs (20 atoms, 72 k-points, spin-polarised, light settings): 14 to 22 s each on 16 vCPUs (Intel Xeon), summing to 54 s.", "Our DFT code, r²SCAN relaxation (10 atoms, 192 k-points, 5 steps): 11 s on 16 vCPUs (Intel Xeon).", "Our DFT code, r²SCAN single point with band energies (10 atoms, 196 k-points, bands at 121 k-points): 18 s on 16 vCPUs (Intel Xeon).", "Our DFT code, r²SCAN single point with density of states (10 atoms, 72 k-points, 576-point k-mesh for the density of states): 37 s on 4 vCPUs (Intel Xeon).", "Our DFT code, r²SCAN+SOC single point with density of states (10 atoms, 72 k-points, 576-point k-mesh for the density of states): 45 s on 16 vCPUs (Intel Xeon).", "Together these used 46 vCPU-minutes."]}}